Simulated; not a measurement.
{"step": "AlHCl2* → AlCl2* + H*", "face": "Al₃Sc(111)", "about": "Part of a network of reactions for the thermal atomic layer deposition of Al3Sc on itself. The slab was cut from the crystal at rev-vdW-DF2's lattice (a = 4.094 Å), and is 7.3 Å thick, with its lowest 50% of atoms held and Al and Sc outermost. In rev-vdW-DF2 it had the lowest surface energy of 9 endings of 5 low-index faces that aren't polar, each in its smallest cell, at chemical potentials midway between those of the film's equilibria with its two neighbouring solids. In rev-vdW-DF2's tests of this slab with Cl, CO and an adatom, a finer k-mesh than the energies' moved an energy of adsorption by up to 0.03 eV (2.3%), a wider cell (where the site was the same) by 0.04 eV (2.8%), and more held layers by 0.11 eV (7.6%), where the percentages are of those energies' mean size.", "method": "Plane-wave PAW DFT in our DFT code. rev-vdW-DF2 made the structures and vibrations, from starts that learned potentials proposed, and r²SCAN+rVV10, optB88-vdW and RPBE are single points on those structures. optB88-vdW is close kin to rev-vdW-DF2, so their agreement shows little, and RPBE has no dispersion, so it binds large fragments too weakly. A star marks what is adsorbed. Each fragment is alone in its cell on a clean face, where a film that grows is crowded and rough. Energies are electronic, with no zero-point energy unless they say so. The slab is Al48Sc16, with its lowest 32 atoms held, in a cell of 1.16 nm² by 25 Å, with a dipole correction. Its k-mesh is 2×2 shifted for structures and 3×3 shifted for energies, which are extrapolated from a Gaussian smearing of 0.2 eV. Each energy had a search for lower electronic states. rev-vdW-DF2's also tested for a magnet, and the other methods have spin only where it found one. Wavenumbers are with the slab held still, so by the reduced mass the stretch of a bond to one of its atoms is too low, by up to about half where that atom is much the lighter. Reactants and products are each at their lowest found, and apart, from runs that aren't among those timed here. Free molecules and solids were relaxed in rev-vdW-DF2 too, in cells and meshes of their own, and each method has one cutoff for them and the slab. Atoms count as bonded within 1.22 times the sum of their covalent radii plus 0.1 Å, and hollows of different stacking aren't told apart.", "search": "The learned potential PET-MAD began 18 scans and 40 guesses with the bonds half made, and refined the lowest, which it also tried at 24 other places. Another learned potential climbed from 32 copies of the lowest tops. DFT tried 4 of the lowest paths, and a lower one may exist. Moves between sites and conformers are taken to be faster than the step. One calculator jumped between all these structures, which is the likely cause of any warning on its trajectory's energy.", "known_errors": ["Against 15 barriers of small molecules on Ru, Rh, Ir and NiAl, derived from measurements (three are those of functionals that match molecular beams, one of them RPBE), the mean absolute error was 0.41 eV (46% of the mean size) in rev-vdW-DF2, 0.50 (55%) in r²SCAN+rVV10, 0.35 (39%) in optB88-vdW and 0.16 (18%) in RPBE. On average rev-vdW-DF2 put the 7 from the gas 0.56 eV (77%) too low, the 5 splittings on the surface 0.29 eV (31%) too low and the 3 recombinations 0.28 eV (22%) too high. In rev-vdW-DF2, 29 differences between them of over 0.2 eV (0.87 on average) were 58% off, and 86% had the right sign. So rev-vdW-DF2 missed our pass mark (0.2 eV and 25%, with differences under 50% off and 85% right in sign). RPBE met it. Trends between faces are barely tested. No measured case had a halogen, a precursor or a large ligand, or was on Mo or a silicide.", "In all 26 whole reactions that were checked against tabulated enthalpies (of metal halides, carbonyls and RuO₄), all four methods put the way from the gaseous precursor to the film too far uphill, by a mean 1.6 to 1.9 eV a molecule (47% to 57% of the mean size). Their spread doesn't show this error, and how it's shared among the steps is unknown.", "A random 162 steps were searched again on PET-MAD alone, about three times as hard and from another seed. In rev-vdW-DF2 its top was over 0.1 eV lower (about 14% of a typical barrier) in 24, and that much higher in 11. Only 10 of the lower ones were converged saddles that lead to the products, and those were at most 0.5 eV lower.", "As a test of the program alone, VASP made r²SCAN+rVV10 single points on the same structures for 1099 steps of smaller fragments without spin. Its barriers differed from our DFT code's by a mean 0.004 eV (0.6% of their mean size), and by at most 0.03."], "outcome": "The top is a saddle that was converged on DFT's forces, with a negative curvature along its mode. DFT relaxations from its two sides gave the structures before and after it. Those could stop at 0.05 eV/Å, so either may be a shelf and no true minimum.", "top_above_the_reactants_eV": {"rev-vdW-DF2": 0.07, "r²SCAN+rVV10": -0.03, "optB88-vdW": 0.1, "RPBE": 0.05, "range": "0.13 eV, of values near zero (0.13 eV without RPBE)"}, "top_above_the_free_molecule_eV": {"rev-vdW-DF2": -1.64, "r²SCAN+rVV10": -1.82, "optB88-vdW": -1.63, "RPBE": -0.98, "range": "0.84 eV, 55% of their mean size (0.19 eV without RPBE)", "signs": "agree"}, "reaction_energy_eV": {"rev-vdW-DF2": -0.35, "r²SCAN+rVV10": -0.47, "optB88-vdW": -0.32, "RPBE": -0.35, "range": "0.15 eV, 40% of their mean size (0.15 eV without RPBE)", "signs": "agree"}, "rates": {"about": "By transition-state theory, at kT/h over the highest in free energy of the top and the two sides, with no tunnelling, diffusion or count of equivalent paths. Where two fragments meet, a constant is per site, and is to be multiplied by both coverages. The adsorbate's atoms vibrate harmonically on a rigid slab, with imaginary modes and those under 50 cm⁻¹ raised to that, which understates the entropy of what is loosely bound.", "°C": [200, 300, 400], "forward": {"rev-vdW-DF2_zero_point_change_to_the_top_eV": -0.07, "rev-vdW-DF2_prefactor_over_the_top_at_300_°C_per_s": "4.2e+12", "log10_rate_constant_per_s": {"rev-vdW-DF2": [12.6, 12.6, 12.7], "r²SCAN+rVV10": [13.0, 13.1, 13.1], "optB88-vdW": [12.3, 12.4, 12.4], "RPBE": [12.7, 12.8, 12.8], "range": [0.7, 0.7, 0.7], "range_without_RPBE": [0.7, 0.7, 0.7]}}, "backward": {"rev-vdW-DF2_zero_point_change_to_the_top_eV": -0.04, "rev-vdW-DF2_prefactor_over_the_top_at_300_°C_per_s": "4.4e+12", "log10_rate_constant_per_s": {"rev-vdW-DF2": [8.6, 9.3, 9.9], "r²SCAN+rVV10": [7.7, 8.7, 9.4], "optB88-vdW": [8.5, 9.3, 9.8], "RPBE": [8.7, 9.5, 10.0], "range": [1.0, 0.8, 0.6], "range_without_RPBE": [0.9, 0.6, 0.5]}}, "from_the_gas": {"about": "Of an ideal gas that is trapped at every collision, and then either leaves or takes this step, on 15 sites a nm².", "collisions_per_site_and_s_at_10_Pa": [8100.0, 7400.0, 6800.0], "log10_chance_per_collision": {"rev-vdW-DF2": [0.0, 0.0, 0.0], "r²SCAN+rVV10": [0.0, 0.0, 0.0], "optB88-vdW": [0.0, 0.0, 0.0], "RPBE": [0.0, 0.0, 0.0], "range": [0.0, 0.0, 0.0], "range_without_RPBE": [0.0, 0.0, 0.0]}}}, "in_rev-vdW-DF2": {"apart": {"AlHCl2*": "Al to 2 Al and 1 Sc; Cl to 1 Al; H to 1 Sc", "AlCl2*": "Al to 2 Al and 1 Sc; Cl to 1 Sc", "H*": "H to 2 Al and 1 Sc"}, "along_the_path": {"before": {"eV_against_the_top_on_the_structures_mesh": -0.04, "parting_Al1–H4_Å": 1.73, "bonded": "Al to 2 Al and 1 Sc; Cl to 1 Sc; H to 1 Al"}, "top": {"eV_against_the_top_on_the_structures_mesh": 0.0, "parting_Al1–H4_Å": 1.93, "bonded": "Al to 2 Al and 1 Sc; Cl to 1 Sc; H to 1 Al"}, "after": {"eV_against_the_top_on_the_structures_mesh": -0.23, "parting_Al1–H4_Å": 2.8, "bonded": "Al to 2 Al and 1 Sc; Cl to 1 Sc; H to 2 Al and 1 Sc"}}, "at_the_top": {"bonds_to_the_slab_Å": {"Al1–Al(s)": [2.62, 2.72], "Al1–Sc(s)": [3.08], "Cl3–Sc(s)": [2.65], "H4–Al(s)": [1.77]}, "own_bonds_Å": {"Al1–Cl2": 2.12, "Al1–Cl3": 2.25, "Al1–H4": 1.93}, "bader_charge_e": -1.14, "bader_charges_e": {"Al1": 1.34, "Cl2": -0.8, "Cl3": -0.82, "H4": -0.85}, "work_function_eV": {"clean": 4.43, "with_it": 4.95}, "d_band_centre_of_the_bonded_atoms_when_clean_eV": 1.95, "largest_move_of_a_slab_atom_Å": 0.21, "wavenumbers_cm-1": "121i 48 63 69 121 152 171 209 355 510 644 1225", "structure_Å": "Al1 0.00 0.00 2.03; Cl2 -1.16 0.30 3.78; Cl3 2.00 -0.83 2.64; H4 -0.14 1.78 1.31; Sc(s) 2.01 -1.16 0.01; Al(s) -0.91 -1.22 -0.10; Al(s) 0.69 1.38 -0.20"}}, "notes": ["No barrier was sought between the gas and its adsorbed state.", "In r²SCAN+rVV10 the top lies below the reactants or the products, so the barrier is only the rise to the higher of those."], "run_times": ["a search for a fragment's poses with the learned potential PET-MAD (68 atoms): 440 s on 16 vCPUs (AMD EPYC).", "a search for a step's saddles with the learned potential PET-MAD (68 atoms): 543 s on 16 vCPUs (AMD EPYC).", "rev-vdW-DF2 search for a saddle and its ends in our DFT code, with the learned potential PET-MAD choosing the steps, 2 runs (68 atoms): 253 to 457 s each on 16 vCPUs (AMD EPYC).", "rev-vdW-DF2 relaxation of a slab in our DFT code (64 atoms): 17 s on 16 vCPUs (AMD EPYC).", "rev-vdW-DF2 single point on a slab in our DFT code, with a search for lower electronic states, 3 runs (64 to 68 atoms): 14 to 186 s each on 16 vCPUs (AMD EPYC).", "r²SCAN+rVV10 single point on a slab in our DFT code, with a search for lower electronic states, 2 runs (64 to 68 atoms): 59 to 154 s each on 16 vCPUs (AMD EPYC).", "optB88-vdW single point on a slab in our DFT code, with a search for lower electronic states, 2 runs (64 to 68 atoms): 23 to 25 s each on 16 vCPUs (AMD EPYC).", "RPBE single point on a slab in our DFT code, with a search for lower electronic states, 2 runs (64 to 68 atoms): 12 to 26 s each on 16 vCPUs (AMD EPYC).", "searches for saddles and their ends with a learned potential, and not DFT (68 atoms): 22 s on one shared H100.", "rev-vdW-DF2 force constants of an adsorbate by finite differences in our DFT code (68 atoms): 247 s on 16 vCPUs (AMD EPYC)."]}